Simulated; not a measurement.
{"formula": "RbCuPdSe5", "space_group": "P2_1/m", "property": "Seebeck coefficient against doping and temperature", "of": {"carriers": "electrons"}, "method": {"name": "Boltzmann equation at a constant relaxation time, on r²SCAN's bands with spin–orbit coupling", "program": "The DFT code and BoltzTraP2 26.3.1", "known_error": "In our only tests with gaps over 1 eV in r²SCAN, on three oxides and TiCoSb, whose gaps reach 2.2 eV, it fell short of all 14 measured coefficients, typically by a third. Our checks add no k-points between the lines that a note describes, so a value can occasionally be off by several times what they show, above all where many bands cross near an edge, as in a supercell."}, "notes": ["Each mass is that of one parabolic band with as many electrons and the same conductivity or Seebeck coefficient. Those are of the electrons alone, and count the undoped crystal's own among them.", "The values without an axis are for grains of all orientations side by side. In so low a symmetry the axes are the conductivity's principal ones, which are found anew at each doping and temperature.", "While one sign of carrier conducts, the coefficient depends on how the relaxation time changes with energy, and not on its length. The second set of values has scattering in proportion to the density of states, which in doped crystals missed measurements by more, nearly always falling short, and sometimes had the wrong sign.", "The highest power factor is sought among the dopings of 10¹⁷ to 10²¹ per cm³ that give the coefficient the carriers' own sign, and leave the Fermi level within 0.5 eV of the gap.", "Doping only moves the Fermi level in the static crystal's bands, which is crude at 10²¹ per cm³. Phonon drag and polarons are left out, and whether the crystal can be so doped or so heated isn't calculated.", "The remaining notes are on the crystal's structure and ground state.", "r²SCAN puts Cu's and Ag's filled d levels too high, so such a compound's gap is typically 0.6 to 1.1 eV too narrow, and can close."], "caution": "Some of these results are doubtful; see the notes after them.", "values": {"net_doping_per_cm3": [1e+18, 1e+19, 1e+20, 1e+21], "seebeck_coefficient_microvolt_per_K": {"300 K": [-570, -372, -180, -48], "600 K": [-655, -457, -262, -105], "900 K": [-515, -511, -318, -142]}, "seebeck_coefficient_with_scattering_by_density_of_states_microvolt_per_K": {"300 K": [-536, -338, -146, 9], "600 K": [-604, -406, -210, -36], "900 K": [-561, -452, -257, -77]}, "seebeck_coefficient_by_axis_microvolt_per_K": {"best conducting": {"300 K": [-576, -379, -188, -51], "600 K": [-660, -462, -267, -96], "900 K": [-595, -508, -313, -128]}, "second": {"300 K": [-564, -366, -173, -22], "600 K": [-636, -438, -243, -81], "900 K": [-412, -490, -299, -130]}, "third": {"300 K": [-554, -355, -155, -134], "600 K": [-680, -483, -297, -208], "900 K": [-401, -577, -391, -220]}}, "conductivity_over_relaxation_time_1e18_per_ohm_m_s": {"300 K": [0.019, 0.19, 1.8, 12], "600 K": [0.015, 0.15, 1.5, 11], "900 K": [0.017, 0.12, 1.2, 9.8]}, "conductivity_over_relaxation_time_by_axis_1e18_per_ohm_m_s": {"best conducting": {"300 K": [0.032, 0.32, 3.1, 25], "600 K": [0.028, 0.28, 2.7, 21], "900 K": [0.028, 0.22, 2.2, 18]}, "second": {"300 K": [0.02, 0.19, 1.9, 9.6], "600 K": [0.015, 0.14, 1.4, 8.5], "900 K": [0.015, 0.11, 1.0, 7.4]}, "third": {"300 K": [0.0052, 0.052, 0.49, 2.1], "600 K": [0.004, 0.04, 0.39, 3.8], "900 K": [0.0064, 0.042, 0.41, 4.4]}}, "undoped_seebeck_coefficient_microvolt_per_K": {"600 K": -35, "900 K": -76}, "undoped_seebeck_coefficient_with_scattering_by_density_of_states_microvolt_per_K": {"600 K": -463, "900 K": -350}, "undoped_seebeck_coefficient_by_axis_microvolt_per_K": {"best conducting": {"600 K": -381, "900 K": -321}, "second": {"600 K": 138, "900 K": 116}, "third": {"600 K": 536, "900 K": 201}}, "undoped_conductivity_over_relaxation_time_1e18_per_ohm_m_s": {"600 K": 0.00018, "900 K": 0.011}, "undoped_conductivity_over_relaxation_time_by_axis_1e18_per_ohm_m_s": {"best conducting": {"600 K": 0.00025, "900 K": 0.015}, "second": {"600 K": 0.00019, "900 K": 0.011}, "third": {"600 K": 9.2e-05, "900 K": 0.0055}}, "undoped_carriers_of_each_sign_per_cm3": {"600 K": 6100000000000000.0, "900 K": 4.9e+17}, "fermi_level_above_the_conduction_band_bottom_eV": {"300 K": [-0.11, -0.05, 0.02, 0.17], "600 K": [-0.28, -0.16, -0.03, 0.14], "900 K": [-0.46, -0.29, -0.11, 0.11]}, "conductivity_mass_in_electron_masses": {"300 K": [1.5, 1.5, 1.6, 2.3], "600 K": [1.8, 1.8, 1.9, 2.5], "900 K": [2.3, 2.3, 2.3, 2.9]}, "seebeck_mass_in_electron_masses": {"300 K": [1.8, 1.8, 1.7, 1.6], "600 K": [1.7, 1.7, 1.7, 1.9], "900 K": [1.8, 1.8, 1.8, 1.9]}, "highest_power_factor_over_relaxation_time_1e10_W_per_m_K2_s": {"300 K": 6.0, "600 K": 13, "900 K": 20}, "doping_at_that_power_factor_per_cm3": {"300 K": 1e+20, "600 K": 4e+20, "900 K": 7e+20}, "seebeck_coefficient_at_that_power_factor_microvolt_per_K": {"300 K": -160, "600 K": -157, "900 K": -163}, "gap_of_these_bands_eV": 1.13}, "structure": {"cell": {"a": 6.32, "b": 7.33, "c": 9.17, "beta": 102.49}, "sites": [["Rb", "2e", 0.2376, 0.25, 0.4496], ["Cu", "2e", 0.3942, 0.25, 0.8918], ["Pd", "2a", 0, 0, 0], ["Se", "2e", 0.5389, 0.25, 0.1538], ["Se", "2e", 0.7745, 0.25, 0.8645], ["Se", "2e", 0.788, 0.25, 0.6102], ["Se", "4f", 0.1937, 0.5094, 0.792]], "relaxed_in": "r²SCAN", "starting_structure": "a measured one from the Crystallography Open Database"}, "ground_state": {"method": "r²SCAN", "program": "dft", "energy_above_hull_meV_per_atom": 0, "magnetic_order": "none"}, "notes_on_the_results": {"notes": ["The undoped crystal's own electrons and holes change the coefficient by 10 μV/K or more up to 10¹⁸ per cm³ at 900 K, and the second set's often at heavier doping and lower temperature too. Those values hang on the gap, and on giving electrons and holes the same relaxation time. r²SCAN usually makes a gap too narrow.", "The bands have a gap of 1.13 eV, against a gap of 1.13 eV without spin–orbit coupling.", "Within 0.3 eV of their bottom, the conduction bands have minima at the zone-boundary point k = (0.5, 0, 0) (one valley), at the zone-boundary point k = (0.5, 0.5, −0.5) (one valley, 0.19 eV higher), at the zone-boundary point k = (0, 0, 0.5) (one valley, 0.22 eV higher) and at a point near k = (0.25, 0, −0.5) (2 valleys, 0.27 eV higher). Here k is in the reciprocal axes of the conventional cell. Valleys with a barrier of under 15 meV between them count as one. Where two bands cross, the interpolation can make the crossing look like a valley.", "The sums count the calculated bands' states within 1.2 eV of the band edges, with BoltzTraP2's limit on the Fermi function's argument (fd._FD_XMAX) set to 60. For the second set, our script finds the mean squared velocity at each energy in bins of 0.005 meV, on up to eight randomly shifted k-meshes.", "BoltzTraP2 interpolated the bands from 1,663 k-points that symmetry leaves distinct, and misses further points near the edges by about 1 meV. The crystal's lattice planes lie up to 9.0 Å apart, so each k-point near a band edge was put on a line of 16 across the zone, at right angles to those planes. As a check, the sums were repeated with lines of half as many, and with a Fourier series that is smoother from one line to the next, each time with other random shifts. That changes the given tables of Seebeck coefficients and conductivities by 2% or less, with a coefficient's size taken as at least 86 μV/K and at most 500.", "The undoped values hang on the gap, and the coefficient above all on the assumption that electrons and holes have the same relaxation time. At 600 K they hold only for a perfect crystal, since a real one's defects can outnumber so few carriers. At 300 K so few carriers cross the gap that they aren't given."]}, "run_times": {"this_property": ["r²SCAN+SOC single point with band energies, 3 runs (16 atoms, 24 k-points): from 38 s (bands at 12 k-points) to 3.2 min (bands at 158 k-points) on 16 vCPUs (Intel Xeon), summing to 4.7 min.", "r²SCAN+SOC single point with band energies, 10 runs (16 atoms, 24 k-points): from 2.8 min to 6.7 min (both of those: bands at 150 k-points) on 16 vCPUs (Intel Xeon), summing to 46 min.", "BoltzTraP2, band interpolation and Boltzmann transport, 3 runs (16 atoms, 16 bands): from 14 s (835 irreducible k-points) to 25 s (1,663 irreducible k-points) on 4 vCPUs (AMD EPYC), summing to 61 s.", "BoltzTraP2, band interpolation and search for valleys (16 atoms, 16 bands, 170 irreducible k-points): 3 s on 4 vCPUs (AMD EPYC).", "Together these used 14 vCPU-hours."]}}